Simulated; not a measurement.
{"formula": "Sr2CuSi2O7", "space_group": "P-42_1m", "property": "band gap", "method": {"name": "HSE06, without phonons or spin–orbit coupling", "program": "dft", "known_error": "In our tests on nine magnetic oxides of copper, HSE06's gap was always wider than the measured one, by 1.4 eV on average."}, "notes": ["Excitations within a partly filled d shell can absorb light far below this gap.", "The remaining notes are on the crystal's structure and ground state.", "r²SCAN can choose the wrong magnetic order, or give one to a crystal that really has none."], "values": {"band_gap_eV": 3.95, "gap_type": "indirect, but nearly direct", "valence_top_at": "R", "conduction_bottom_at": "Γ", "least_direct_gap_eV": 3.96, "least_direct_gap_at": "R", "sizes_of_the_largest_moments_within_atomic_spheres_μB": {"Cu": 0.77}}, "structure": {"cell": {"a": 8.126, "c": 5.047}, "sites": [["Sr", "4e", 0.1662, 0.6662, 0.4918], ["Cu", "2a", 0, 0, 0], ["Si", "4e", 0.3637, 0.8637, 0.0364], ["O", "2c", 0, 0.5, 0.8488], ["O", "4e", 0.3651, 0.8651, 0.7194], ["O", "8f", 0.081, 0.1931, 0.8219]], "relaxed_in": "r²SCAN", "starting_structure": "a calculated one from the Materials Project"}, "ground_state": {"method": "r²SCAN", "program": "dft", "energy_above_hull_meV_per_atom": 37, "band_gap_eV": 1.39, "magnetic_order": "antiferromagnetic"}, "run_times": {"this_property": ["HSE06 single point with band energies (24 atoms, 36 k-points, bands at 3 k-points, spin-polarised): 5.0 min on 16 vCPUs (AMD EPYC)."]}}